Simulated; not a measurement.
{"formula": "CaAgAs", "space_group": "Pnma", "property": "orbital make-up of the electronic states", "method": {"name": "r²SCAN, with Löwdin's projections of the states", "program": "our DFT code", "known_error": "In our tests on 61 crystals, our DFT code and VASP agreed within 0.05 eV on a centre and 1 point on a share nine times in ten, but another choice of orbitals often changes a share by 10 to 60% of itself, and typically moves a centre by 0.1 eV, or by 0.3 for an early metal's d and 0.7 for a metal's p."}, "notes": ["Our DFT code projects the states on free atoms' orbitals, made orthogonal by Löwdin's method, and our own script averages over energy, so counts and shares are approximate.", "A shell's centre is the mean energy of the middle 80% of its filled states, over all its element's atoms, and its marks are the means around their 10% and 90% points. Its count includes its share of the bonds, so a formally empty shell has one too.", "Energies are from the valence-band top, and states are counted down to −12 eV, or −17 for As 4s and As 4p. A shell may have gaps between its marks, so its centre is a mean and needn't be a level. Weight in a distant band can pull a mark far out, and the centre too.", "The shares of the highest filled and the lowest empty state are means over any states that are degenerate with them. Those within 0.3 eV can differ, since a flatter band nearby can outweigh that state.", "The empty d shell of Ca is projected on for the shares, and not for the counts.", "The d shell of Ca is wide enough to take in part of the neighbours' states, so its weight in the filled states can be too high."], "caution": "Some of these results are doubtful; see the notes after them.", "structure": {"cell": {"a": 7.294, "b": 4.285, "c": 8.241}, "sites": [["Ca", "4c", 0.0339, 0.25, 0.1838], ["Ag", "4c", 0.1341, 0.25, 0.558], ["As", "4c", 0.2496, 0.25, 0.8752]], "relaxed_in": "r²SCAN", "starting_structure": "a calculated one from the Open Quantum Materials Database"}, "values": {"filled_shells": {"Ag 4d": {"electrons_per_atom": 9.9, "centre_eV": -5.19, "lower_mark_eV": -5.9, "upper_mark_eV": -3.9}, "As 4s": {"electrons_per_atom": 1.8, "centre_eV": -11.21, "lower_mark_eV": -11.5, "upper_mark_eV": -7.7}, "As 4p": {"electrons_per_atom": 4.7, "centre_eV": -2.84, "lower_mark_eV": -5.7, "upper_mark_eV": -1.2}}, "shares_within_0.3_eV_of_the_valence_band_top_percent": {"As 4p": 73, "Ag 4d": 14, "Ca 3d": 10, "As 4s": 1, "the rest": 3}, "shares_within_0.3_eV_of_the_conduction_band_bottom_percent": {"As 4s": 27, "As 4p": 15, "Ca 3d": 13, "Ag 4d": 1, "the rest": 44}, "shares_of_the_highest_filled_state_percent": {"As 4p": 79, "Ag 4d": 15, "Ca 3d": 5, "the rest": 1}, "shares_of_the_lowest_empty_state_percent": {"As 4s": 38, "As 4p": 11, "Ca 3d": 2, "Ag 4d": 1, "the rest": 48}}, "ground_state": {"method": "r²SCAN", "program": "our DFT code", "energy_above_hull_meV_per_atom": 14, "magnetic_order": "none"}, "notes_on_the_results": {"notes": ["The rest of the states lies in shells that aren't named, such as most elements' outer s, or in no orbital, as between the atoms. At the conduction-band bottom it is so large that the named shells are a poor description. Most metals' empty p shells aren't projected on, so their neighbours' counts and shares take in part of that weight.", "The remaining notes are on the crystal's structure and ground state.", "The crystal lies 14 meV per atom above another structure of this formula, a measured one (COD 7209305) in space group P-62m.", "In r²SCAN, a gap as narrow as this crystal's is often half the real one, or less."]}, "run_times": {"this_property": ["Our DFT code, r²SCAN single point with density of states, 2 runs (12 atoms, 112 k-points, 728-point k-mesh for the density of states): 26 s each on 16 vCPUs (AMD EPYC).", "Of these, the runs added for the analysis of the shells (methods run: r²SCAN) used 6.9 vCPU-minutes.", "Of these, the runs added for the analysis of the band edges (methods run: r²SCAN) used 6.9 vCPU-minutes.", "A calculation may also rest on runs that weren't added for it."]}}